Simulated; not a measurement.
{"formula": "Zr4SiC3", "space_group": "P6_3/mmc", "property": "band gap", "method": {"name": "HSE06, without phonons or spin–orbit coupling", "program": "dft", "known_error": "In our tests HSE06 closed several narrow gaps, of up to 0.3 eV, and an optical one of 0.75 eV. A zero can also be false where the real crystal has a lower symmetry."}, "values": {"band_gap_eV": 0.0}, "structure": {"cell": {"a": 3.348, "c": 24.207}, "sites": [["Zr", "4e", 0, 0, 0.1638], ["Zr", "4f", "1/3", "2/3", 0.0545], ["Si", "2c", "1/3", "2/3", 0.25], ["C", "2a", 0, 0, 0], ["C", "4f", "1/3", "2/3", 0.6143]], "relaxed_in": "r²SCAN", "starting_structure": "a calculated one from the Open Quantum Materials Database"}, "ground_state": {"method": "r²SCAN", "program": "dft", "energy_above_hull_meV_per_atom": 54, "band_gap_eV": 0.0, "magnetic_order": "none"}, "run_times": {"this_property": ["HSE06 single point with band energies (16 atoms, 128 k-points, bands at 2 k-points): 2.0 min on 16 vCPUs (AMD EPYC)."]}}